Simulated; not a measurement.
{"formula": "Ag2TeO3", "space_group": "P2_1/c", "property": "point defect", "of": {"defect": "O vacancy", "site": ["O", "4e", 0.1409, 0.611, 0.6277]}, "method": {"name": "r²SCAN supercell at one k-point, searched from several starting structures in PBEsol, corrected for its size, and set against HSE06's band edges", "program": "VASP 6.6.1, with our DFT code for the band edges and the permittivity, and pydefect 0.10.1 for the correction", "known_error": "Seven anion vacancies' levels were 0.6 eV from measured ones on average; formation energies were 0.5 eV off for Schottky and Frenkel pairs, nearly all in halides, and a like calculation of neutral oxygen vacancies was 0.8 eV off."}, "notes": ["Charges from +2 to 0 were calculated, in a supercell of 96 atoms whose images lie 11.8 Å apart. There, at one mean-value k-point, away from Γ, VASP relaxed nine defect structures with PBEsol, and then, with r²SCAN, the best at each charge that the defect held. A relaxation stops, often at its first step in the second functional, once it is predicted to gain under 4 meV more in the first or 8 meV in the second, and that gain is counted. One that runs out of steps may have up to 50 meV left. The size correction (after Kumagai and Oba) uses a static permittivity of 10.0 to 13.6 by axis.", "The remaining notes are on the crystal's structure and ground state.", "r²SCAN puts Cu's and Ag's filled d levels too high, so such a compound's gap is typically 0.8 to 1.5 eV too narrow, and can close."], "caution": "Some of these results are doubtful; see the notes after them.", "values": {"host_band_gap_eV": 3.12, "stable_charges": [2, 1, 0], "further_charges_may_be_stable": true, "transition_levels": [{"charges": "+2/+1", "above_valence_band_eV": 0.79, "below_conduction_band_eV": 2.33}, {"charges": "+1/0", "above_valence_band_eV": 1.11, "below_conduction_band_eV": 2.0}], "formation_energy_with_fermi_level_at_valence_band_top_eV": {"+2": -0.18, "+1": 0.61, "0": 1.73}, "formation_energy_with_fermi_level_in_mid_gap_eV": 1.73, "growth_for_these_energies": {"chemical_potentials_from_elements_at_0_K_eV": {"O": -0.83}, "in_equilibrium_with": ["the phases into which the crystal would decompose, in its place", "solid TeO₂ from the Materials Project", "solid Ag₁₃O₆Te (structure by analogy)", "solid AgTeO₃ from the Materials Project"]}, "unpaired_electrons": {"+2": 0, "+1": 1, "0": 0}, "capture_of_a_carrier": {"charge_before": 1, "captures": "electron", "zero_phonon_line_eV": 2.0, "relaxation_energy_eV": 0.46, "mean_phonon_energy_meV": 42, "huang_rhys_factor": null, "classical_barrier_to_nonradiative_capture_eV": 1.31, "emission_peak_if_radiative_eV": 1.55, "emission_width_at_300_K_eV": 0.4}}, "structure": {"cell": {"a": 4.912, "b": 10.467, "c": 7.149, "beta": 93.43}, "sites": [["Ag", "4e", 0.2635, 0.0737, 0.3861], ["Ag", "4e", 0.2625, 0.7521, 0.8867], ["Te", "4e", 0.2427, 0.0978, 0.8642], ["O", "4e", 0.1409, 0.611, 0.6277], ["O", "4e", 0.2424, 0.531, 0.1799], ["O", "4e", 0.2753, 0.2377, 0.6997]], "relaxed_in": "r²SCAN", "starting_structure": "a measured one from the Crystallography Open Database"}, "ground_state": {"method": "r²SCAN", "program": "our DFT code", "energy_above_hull_meV_per_atom": 32, "magnetic_order": "none"}, "notes_on_the_results": {"notes": ["From another starting structure this defect rearranged the whole cell, so a lower form exists, its energies are upper limits, and its levels may be wrong.", "Aligned by the mean electrostatic potential, HSE06's valence-band top lies 0.80 eV below r²SCAN's, and its conduction-band bottom 0.32 eV above r²SCAN's, whose gap is 2.00 eV with the supercell's settings. These values leave out spin–orbit coupling, which narrows the ground state's gap by 0.03 eV. Unless it is said below, a deep level stays put while those edges move, so its depth changes by that edge's shift.", "At a charge of +2, its nearest Te (at first 1.89 Å away) moves about 0.15 Å inwards. At a charge of +1, with one unpaired electron and 65% of the atoms' spin on one Te, two O and one Ag, its nearest Te (at first 1.89 Å away) moves about 0.25 Å inwards. At a charge of 0, its nearest Te (at first 1.89 Å away) moves about 0.25 Å inwards.", "By these energies the crystal can't form from O₂ at 1000 K and 1 bar (−1.10 eV for O), so, of the growths that its competing phases allow, the one that needs the least of that gas is taken, whether or not it is the best. These energies put the crystal 32 meV per atom above its competing phases of other formulas, so it is taken as level with them, which narrows the chemical potentials' range or fixes them.", "At a charge of +1 the defect can capture an electron from the conduction-band bottom, which frees 2.00 eV. The atoms then move, by 7.4 amu^½ Å in mass-weighted distance, and give 0.46 eV to phonons, so the emission peaks at 1.55 eV. Of that relaxation, 0.17 eV is the correction for the cell's size, mostly for the ions' polarisation beyond it. The motion and its forces are only those within the cell. By the forces that set off that motion, the phonons' mean energy is 42 meV, and so the Huang–Rhys factor is 11. That makes the band 0.33 eV wide at half its height in the cold, and 0.40 eV at 300 K. The two states' parabolas cross 1.3 eV up, which is the classical barrier to capture without light. Any error in HSE06's gap passes into these energies. Stiff modes rule the phonons' mean energy, and far softer ones the atoms' motion, so that Huang–Rhys factor can't be trusted. The electron is taken from its band's edge, though by this method it first traps itself in this crystal, by perhaps 0.23 eV, which would lower the zero-phonon line by as much. In our tests in GaN, this method's emission peaks were 0.15 to 0.9 eV too low.", "It didn't settle on every site, so a lower one may have been missed. No run was made at a negative charge, since the search stops where PBEsol shows no level of the defect's own for more electrons, so such a state isn't ruled out.", "With the Fermi level less than 0.09 eV above the valence-band top its energy is below zero, so it would form until it had pushed the Fermi level back.", "The level (+2/+1) lies inside r²SCAN's own valence band, and would leave the gap if it moved with that edge to HSE06's. HSE06 often makes so wide a gap too narrow, by a few tenths of an eV or, in the widest, by over 2 eV, so levels may lie further from one edge or both than is given, and one just inside the true gap may be missed. The edges' error also passes into the formation energies of charged states, and of those with a shallow or localised carrier."]}, "run_times": {"this_property": ["Our DFT code, r²SCAN single point (24 atoms, 36 k-points): 12 s on 4 vCPUs (AMD EPYC 9R45).", "Our DFT code, HSE06 single point with band energies (24 atoms, 45 k-points, bands at 1 k-point): 5.6 min on 16 vCPUs (AMD EPYC).", "Our DFT code, r²SCAN single point with band energies (24 atoms, 72 k-points, bands at 4 k-points): 14 s on 16 vCPUs (AMD EPYC).", "Our DFT code, r²SCAN DFPT Γ-point phonons, permittivity and Born charges with their ground state (24 atoms, 48 k-points, further k-points of its own for the field's response): 2.0 min on 16 vCPUs (Intel Xeon).", "pydefect, finite-size charge corrections, 9 runs: 2 s each on 4 vCPUs (AMD EPYC), summing to 18 s.", "Its runs, timed or not, include those on the perfect crystal, and any on an element, but not those behind its hull of competing phases."]}}